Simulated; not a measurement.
{"formula": "Li2BaGeSe2S2", "space_group": "C2", "property": "relaxed structure and formation energy", "method": {"name": "r²SCAN", "program": "dft", "known_error": "On compounds other than oxides and halides in our tests, it missed measured formation enthalpies by 0.06 eV per atom and volumes by 1.6% on average. Its competing phases and elements may have used any of our builds. Put on one zero, their energies agreed within 0.13 meV per atom in nine of ten, but about one magnetic run in fifty ended in another state."}, "notes": ["A learned potential took the relaxation's first steps, and DFT finished it. No distortion of lower symmetry was looked for, except any that an order of spins or orbitals brings, so the crystal may be unstable against one.", "The hull is built from a list of measured and predicted phases of these elements, in the same method. Most of those were relaxed by a learned potential and then loosely by DFT, which in a few left the potential's cell as it was.", "The formation energy is relative to bcc Li, bcc Ba, diamond Ge, trigonal Se and orthorhombic S₈.", "Our list of phases has no other structure of this formula, so none was compared.", "The gap in r²SCAN is typically 20 to 30% too narrow, by our tests."], "values": {"formation_energy_eV_per_atom": -1.394, "energy_above_hull_meV_per_atom": 5, "cohesive_energy_eV_per_atom": 3.9, "band_gap_eV": 2.08, "gap_is_direct": true, "least_direct_gap_eV": 2.08, "density_g_per_cm3": 3.82, "volume_Å3_per_atom": 24.26, "magnetic_order": "none", "dimensions_of_bonding": 3, "is_polar": true, "nearest_neighbours_Å": {"Ge–S": 2.22, "Ge–Se": 2.36, "Li–S": 2.5, "Ba–S": 3.23}, "neighbours": {"Li": "2 S at 2.50 and 2.52 Å and 2 Se at 2.66 and 2.68 Å [LiS₂Se₂, with angles of 91 to 146°]", "Ba": "4 S (2 at 3.23 and 2 at 3.43 Å) and 4 Se (2 at 3.27 and 2 at 3.36 Å) [BaS₄Se₄ triangular dodecahedron]", "Ge": "2 S at 2.22 Å and 2 Se at 2.36 Å [GeS₂Se₂ tetrahedron]", "Se": "1 Ge at 2.36 Å, 2 Li at 2.66 and 2.68 Å and 2 Ba at 3.27 and 3.36 Å", "S": "1 Ge at 2.22 Å, 2 Li at 2.50 and 2.52 Å and 2 Ba at 3.23 and 3.43 Å"}, "shortest_distances_of_other_pairs_Å": {"Li–Ge": 3.87, "Li–Ba": 3.93}, "lowest_mixture_of_other_formulas": [{"formula": "Li2BaGeS4", "space_group": "I-42m", "share_of_atoms": 0.5, "formation_energy_eV_per_atom": -1.456, "structure_is_from": "Alexandria"}, {"formula": "Li2BaGeSe4", "space_group": "I-42m", "share_of_atoms": 0.5, "formation_energy_eV_per_atom": -1.341, "structure_is_from": "OQMD"}], "energy_above_that_mixture_meV_per_atom": 5}, "structure": {"cell": {"a": 10.67, "b": 6.833, "c": 6.833, "beta": 128.83}, "sites": [["Li", "4c", 0.2493, 0, 0.2664], ["Ba", "2a", 0, 0.492, 0], ["Ge", "2b", 0, 0.0147, 0.5], ["Se", "4c", 0.1585, 0.8108, 0.8554], ["S", "4c", 0.1605, 0.1971, 0.4711]], "relaxed_in": "r²SCAN", "before_relaxation": {"source": "a calculated one from the Open Quantum Materials Database", "space_group": "C2", "cell": {"a": 10.756, "b": 6.842, "c": 6.85, "beta": 128.84}, "sites": [["Li", "4c", 0.2499, 0, 0.2662], ["Ba", "2a", 0, 0.4943, 0], ["Ge", "2b", 0, 0.0169, 0.5], ["Se", "4c", 0.1621, 0.8107, 0.8586], ["S", "4c", 0.1608, 0.1993, 0.4696]]}}, "notes_on_the_results": {"notes": ["Through its 2 Se and 2 S, Li shares edges with 4 Ba, and corners with 4 Li (Li–S/Se–Li 137 to 139°) and 4 Ge. Through its 4 Se and 4 S, Ba shares edges with 8 Li and 2 Ge, and corners with 8 Ba and 4 Ge. Through its 2 Se and 2 S, Ge shares edges with 2 Ba, and corners with 8 Li and 4 Ba.", "No moments survive from a start with parallel spins.", "The band gap is direct, at the zone-boundary point k = (1, 0, 0). Here k is in the reciprocal axes of the conventional cell."]}, "run_times": {"relaxation_and_ground_state": ["The learned potential PET-MAD, first guess at the structure, which DFT may not use (8 atoms): 10 s on 4 vCPUs (AMD EPYC).", "r²SCAN single point, 2 runs (8 atoms): 15 s (192 k-points) and 21 s (60 k-points, spin-polarised) on 4 vCPUs.", "r²SCAN relaxation (8 atoms, 60 k-points, 5 steps): 29 s on 4 vCPUs (Intel Xeon).", "r²SCAN single point with band energies, 2 runs (8 atoms, 60 k-points): 7 s (bands at 17 k-points) and 19 s (bands at 116 k-points) on 4 vCPUs (AMD EPYC).", "Together these used 6.7 vCPU-minutes."]}}